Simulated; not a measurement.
{"formula": "K3CePu2O9", "space_group": "Cm", "property": "relaxed structure and formation energy", "method": {"name": "r²SCAN", "program": "dft", "known_error": "On compounds of Pa to Cm in our tests, with or without rVV10, it missed over 50 measured formation enthalpies by 0.07 to 0.08 eV per atom and 147 volumes by 2.2% on average."}, "notes": ["A learned potential took the relaxation's first steps, and DFT finished it. No distortion of lower symmetry was looked for, except any that an order of spins or orbitals brings, so the crystal may be unstable against one.", "The values with spin–orbit coupling rest on a further run, with no atom moved and the spins started along c. All the others leave it out. With Pa to Cm we haven't tested the coupling's effect on the formation energy against measurement, and it can differ much between functionals and between programs.", "The hull is built from a list of measured and predicted phases of these elements, in the same method. Most of those were relaxed by a learned potential and then loosely by DFT, which in a few left the potential's cell as it was.", "In our tests the cohesive energies of Th to Cm missed by up to 1 eV per atom.", "The density takes Pu's mass number as 244.", "A label such as K1 counts that element's sites, in the structure's order.", "The formation energy is relative to bcc K, fcc Ce, distorted δ-Pu (not its usual form, antiferromagnetic in r²SCAN, unlike the real metal) and O₂ molecules.", "Our list of phases has no other structure of this formula, so none was compared.", "A partly filled 5f shell has several states in r²SCAN, and a calculation can end in one that is up to 0.1 eV per atom above the lowest, with another gap and another ranking of the magnetic orders. An order of the 5f electrons can distort a crystal far more here than it really does: in our tests it strained a cubic one by 3.5%.", "The moments on plutonium are the spins alone, without the orbital moment, which opposes the spin and is usually as large or larger. The real moments on plutonium, and their order, may be quite different, or they may vanish.", "Plutonium has no stable isotope, so this crystal is radioactive.", "With spin–orbit coupling a gap in r²SCAN is usually too narrow, so it needn't be nearer the real one than the gap without.", "r²SCAN can choose the wrong magnetic order, or give one to a crystal that really has none."], "caution": "Some of these results are doubtful; see the notes after them.", "structure": {"cell": {"a": 10.586, "b": 6.091, "c": 7.437, "beta": 90.23}, "sites": [["K", "2a", 0, 0, 0], ["K", "2a", 0.3325, 0, 0.3261], ["K", "2a", 0.6645, 0, 0.6634], ["Ce", "2a", 0.663, 0, 0.1642], ["Pu", "2a", 0.0004, 0, 0.498], ["Pu", "2a", 0.3333, 0, 0.827], ["O", "2a", 0.1414, 0, 0.6697], ["O", "2a", 0.5072, 0, 0.9801], ["O", "2a", 0.8583, 0, 0.3321], ["O", "4b", 0.0938, 0.2478, 0.3364], ["O", "4b", 0.2637, 0.234, 0.985], ["O", "4b", 0.4001, 0.2336, 0.6641]], "relaxed_in": "r²SCAN", "before_relaxation": {"source": "a calculated one from the Alexandria database", "space_group": "P-3m1", "cell": {"a": 6.094, "c": 7.473}, "sites": [["K", "1a", 0, 0, 0], ["K", "2d", "1/3", "2/3", 0.3362], ["Ce", "1b", 0, 0, 0.5], ["Pu", "2d", "1/3", "2/3", 0.8375], ["O", "3e", 0.5, 0, 0], ["O", "6i", 0.173, 0.827, 0.6764]]}}, "values": {"formation_energy_eV_per_atom": -2.786, "energy_above_hull_meV_per_atom": 49, "cohesive_energy_eV_per_atom": 5.36, "band_gap_eV": 0.6, "gap_is_direct": false, "least_direct_gap_eV": 0.63, "density_g_per_cm3": 6.16, "volume_Å3_per_atom": 15.98, "magnetic_order": "ferromagnetic", "kind_of_order_is_decided_in_this_method": false, "net_moment_μB_per_formula_unit": 5.0, "formation_energy_with_spin_orbit_eV_per_atom": -2.842, "band_gap_with_spin_orbit_eV": 0.49, "dimensions_of_bonding": 3, "is_polar": true, "nearest_neighbours_Å": {"Pu–O": 1.94, "Ce–O": 2.13, "K–O": 2.88}, "neighbours": {"K1, K2 and K3": "12 O at 2.88 to 3.27 Å [KO₁₂ cuboctahedron]", "Ce": "6 O at 2.13 to 2.41 Å [CeO₆ octahedron, uneven bonds, angles 84 to 97°]", "Pu1": "6 O at 1.94 to 2.30 Å [PuO₆ octahedron, uneven bonds]", "Pu2": "6 O at 1.99 to 2.34 Å [PuO₆ octahedron, uneven bonds]", "O1 and O6": "2 Pu (1 at 1.96 to 2.00 and 1 at 2.30 to 2.34 Å) (169 to 173° apart) and 4 K at 2.88 to 3.27 Å", "O2, O4 and O5": "1 Ce at 2.13 to 2.36 Å, 1 Pu at 1.99 to 2.17 Å and 4 K at 2.89 to 3.18 Å", "O3": "1 Pu at 1.94 Å, 1 Ce at 2.41 Å and 4 K (1 at 2.89, 2 at 3.06 and 1 at 3.21 Å)"}, "shortest_distances_of_other_pairs_Å": {"K–Pu": 3.7, "K–Ce": 3.7}, "lowest_mixture_of_other_formulas": [{"formula": "K2PuO4", "space_group": "I4/mmm", "share_of_atoms": 0.7, "formation_energy_eV_per_atom": -2.475, "structure_is_from": "the Materials Project"}, {"formula": "CePuO4", "space_group": "R-3m", "share_of_atoms": 0.2, "formation_energy_eV_per_atom": -3.654, "structure_is_from": "Alexandria"}, {"formula": "CeO2", "space_group": "Fm-3m", "share_of_atoms": 0.1, "formation_energy_eV_per_atom": -3.718, "structure_is_from": "the Materials Project"}], "energy_above_that_mixture_meV_per_atom": 49}, "notes_on_the_results": {"notes": ["The crystal's relaxation began in space group P-3m1 with 15 atoms in the primitive cell, and didn't keep that symmetry.", "Through its 6 O, Ce shares corners with 6 Pu. Through its 6 O, each Pu shares corners with 3 Ce and 3 Pu (Pu–O–Pu 169 to 173°). That count leaves out K.", "The magnetic order is undecided, since the lowest states are too close to rank with confidence.", "The starting structure's symmetry leaves electrons in a partly filled degenerate level, so strains that split it were tried too, and led to this state.", "Spin–orbit coupling, which the search of orders leaves out, splits an f shell's levels by itself, so the real crystal may gain nothing by distorting.", "The band gap is indirect, from a point near k = (0.21, 0.53, −0.43) to the zone-boundary point k = (0, 0, 0.5). Both edges of the gap belong to the majority spin. The least direct gap within one spin lies at a point near k = (0.02, 0.44, 0.49). r²SCAN puts the filled 5f levels of plutonium too high and the empty ones too low, so the real gap may be much wider than r²SCAN's, as it was by 1.5 to 2 eV in our tests of three dioxides. Here k is in the reciprocal axes of the conventional cell.", "Spin–orbit coupling changes the gap by at most a third, and on average narrows the direct gaps by under a third of the least one, so the bands are taken not to be inverted by it."]}, "run_times": {"relaxation_and_ground_state": ["The learned potential PET-OMat, first guess at the structure, which DFT may not use (15 atoms): 16 s on 4 vCPUs (Intel Xeon).", "r²SCAN single point, 5 runs (15 atoms): from 35 s (144 k-points, light settings) to 2.1 min (144 k-points, spin-polarised, light settings) on 4 vCPUs (Intel Xeon), summing to 6.0 min.", "r²SCAN single point, 42 runs (spin-polarised): from 19 s (15 atoms, 240 k-points, light settings) to 7.0 min (60 atoms, 72 k-points, light settings) on 16 vCPUs (Intel Xeon), summing to 90 min.", "r²SCAN single point, 3 runs (60 atoms, spin-polarised, light settings): from 15 min (60 k-points) to 21 min (72 k-points) on 32 vCPUs (Intel Xeon), summing to 56 min.", "r²SCAN relaxation, 7 runs (spin-polarised): from 1.8 min (15 atoms, 144 k-points, 6 steps) to 16 min (15 atoms, 90 k-points, 29 steps) on 16 vCPUs (Intel Xeon), summing to 41 min.", "r²SCAN single point with band energies, 3 runs (15 atoms, spin-polarised): from 87 s (48 k-points, bands at 22 k-points) to 4.5 min (144 k-points, bands at 46 k-points) on 16 vCPUs (Intel Xeon), summing to 10 min.", "r²SCAN+SOC single point with band energies, 2 runs (15 atoms, 48 k-points): 9.4 min (bands at 22 k-points) and 30 min (with a search for the band edges over many further k-points) on 16 vCPUs (Intel Xeon).", "Together these used 79 vCPU-hours."]}}